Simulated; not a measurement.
{"material": "amorphous B₆₇C₁₅N₁₂H₆ at 1.800 g/cm³", "family": "covalent amorphous films", "design": {"base": "B", "second": "C", "second_percent": 15, "third": "H", "third_percent": 6, "fourth": "N", "fourth_percent": 12, "packing": 65}, "nominal_atomic_percent": {"B": 67.0, "C": 15.0, "H": 6.0, "N": 12.0}, "method": "One cell of this glass, which learned potentials quenched from the melt and DFT then relaxed. One cell's values scatter about the glass's. Springs hindered gas molecules from forming while it was hot, and where there is Si they also hinder any O from bonding to C or H. The density is an input. So fast a quench leaves far more dangling bonds than a real film has, and the composition may really crystallise or unmix. VASP then calculated the cells in r²SCAN+rVV10 at one k-point, without spin. A cell counts as relaxed if no force is over 0.15 eV/Å. A learned potential proposes how the ions follow a strain or a field, and directions in which it slides are pinned. That can leave one cell's modulus a fifth too high. The moduli are Voigt's averages, an upper bound. Neighbours are counted within 0.4 Å of the sum of their covalent radii but not across four-membered rings, and their means are over the atoms other than hydrogen. The mean bond length averages each kind of bond's median, and leaves out bonds to hydrogen. The formation energy is from the elements' crystals and molecules, whose runs had their own cutoff and k-meshes, with no correction. The electrons' responses are plain r²SCAN's. The spectrum is of independent electrons on a finer mesh, with the empty bands raised by HSE06's shift. The index is at 633 nm, from ε∞ in a finite field, with that spectrum's dispersion. A defect's absorption can pull a cell's index below √ε∞.", "check_against_measurements": {"summary": "Against measurements on deposited films, at their measured densities, this method's mean error, and its root-mean-square error in a change, were: Young's modulus 15% high and 31% (9 cases, and 4 with no value); index 31% high and 76% (10 cases, and 7 with no value); dielectric constant κ 4% low and 23% (13 cases, and 1 with no value). Over amorphous materials of all sorts, they were 1% high and 2% for 50 bond lengths, and 1% high and 13% for 53 coordination numbers. The index did no better than predicting no change. No formation energy or thermal conductivity was compared.", "properties": {"Young's modulus": {"bar": "missed, with an error in a change of 31%, against a bar of 22% and 143% for predicting no change", "least_change_taken_as_resolved": "37%"}, "dielectric constant κ": {"bar": "missed, with an error in a change of 23%, against a bar of 15% and 40% for predicting no change", "least_change_taken_as_resolved": "27%"}, "mean bond length": {"bar": "missed, with an error in a change of 2.7% among films, against a bar of 2% and 22% for predicting no change", "least_change_taken_as_resolved": "4%"}, "mean coordination number": {"bar": "missed, with an error in a change of 13% (15% among films), against a bar of 10% and 69% for predicting no change", "least_change_taken_as_resolved": "17%"}}, "failed": {"refractive index": "an error in a change of 76%, against a bar of 3.5% and 18% for predicting no change"}}, "atoms_in_the_cell": {"B": 68, "C": 15, "H": 6, "N": 12}, "density_g_per_cm3": 1.8, "youngs_modulus_gpa": 162.291, "mean_coordination": 4.316, "mean_bond_length_angstrom": 1.679, "formation_energy_ev_per_atom": 0.081, "pressure_gpa": -6.071, "bulk_modulus_gpa": 97.499, "shear_modulus_gpa": 66.373, "hse06_gap_between_levels_at_gamma_ev": 0.65, "failures": ["It gave no response to a field. Its gap in r²SCAN is under 0.25 eV, which is too narrow for a finite field."], "structure_from_the_learned_potential": {"cubic_cell_side_angstrom": 10.017, "positions_angstrom": {"B": [[1.645, 2.748, 0.083], [5.91, 2.074, 7.974], [3.973, 3.15, 1.348], [9.906, 6.034, 2.479], [5.409, 8.841, 1.562], [1.399, 0.351, 8.987], [7.593, 8.342, 0.911], [8.558, 9.119, 2.236], [0.672, 3.724, 9.076], [3.331, 2.269, 6.149], [8.087, 3.476, 4.338], [5.05, 1.047, 0.191], [6.397, 9.817, 4.198], [5.93, 9.544, 8.309], [7.741, 7.472, 2.485], [8.291, 5.265, 7.532], [3.816, 3.669, 5.477], [5.601, 2.386, 2.891], [7.627, 9.212, 5.351], [3.539, 3.878, 3.759], [2.068, 6.097, 3.775], [6.012, 8.232, 3.324], [7.22, 5.971, 6.284], [3.952, 0.486, 5.952], [3.575, 4.239, 6.957], [0.275, 0.074, 2.525], [1.034, 0.184, 0.981], [8.836, 9.655, 6.786], [9.254, 9.145, 3.801], [2.42, 4.316, 9.338], [0.437, 7.96, 4.215], [7.197, 3.53, 2.67], [5.254, 6.52, 0.27], [7.8, 4.952, 3.415], [6.57, 2.495, 1.308], [0.678, 9.656, 6.322], [0.851, 9.815, 4.292], [7.776, 5.766, 9.134], [8.782, 6.739, 6.682], [6.571, 0.737, 1.777], [9.243, 0.312, 5.296], [7.842, 3.136, 6.1], [2.829, 8.183, 5.079], [1.904, 4.52, 1.883], [7.747, 0.907, 6.058], [6.159, 7.439, 1.742], [9.786, 1.03, 3.797], [6.258, 6.745, 8.924], [5.104, 1.963, 6.184], [6.732, 8.203, 8.024], [9.671, 4.37, 0.382], [5.953, 6.936, 7.086], [8.7, 1.896, 4.769], [7.556, 2.059, 3.521], [0.991, 5.359, 9.716], [7.111, 3.447, 10.006], [0.792, 7.896, 9.51], [5.18, 4.362, 8.382], [0.218, 1.64, 7.686], [6.458, 5.429, 7.805], [8.479, 8.214, 7.728], [7.403, 7.819, 6.405], [4.294, 1.091, 7.508], [7.634, 8.692, 3.727], [7.378, 4.846, 5.01], [9.115, 6.716, 8.438], [7.387, 5.168, 1.609], [7.797, 7.612, 9.341]], "C": [[5.896, 5.856, 1.502], [6.693, 2.054, 6.569], [4.047, 9.173, 5.132], [5.082, 2.611, 0.405], [6.362, 1.129, 3.398], [1.437, 0.645, 7.4], [8.087, 4.633, 0.238], [1.359, 8.669, 5.27], [5.256, 0.705, 8.696], [0.549, 5.094, 1.426], [5.175, 8.89, 4.429], [8.85, 3.799, 7.185], [2.827, 1.078, 6.95], [5.779, 3.2, 9.173], [9.912, 3.173, 7.777]], "H": [[4.075, 6.753, 0.278], [5.2, 5.494, 2.253], [9.405, 1.015, 8.337], [3.959, 6.528, 4.52], [9.692, 6.722, 5.923], [4.839, 7.045, 6.692]], "N": [[8.372, 6.107, 2.558], [5.1, 0.09, 1.249], [0.748, 6.725, 3.47], [7.633, 9.796, 1.362], [1.6, 1.272, 0.123], [1.067, 9.166, 9.834], [4.264, 3.058, 2.774], [2.504, 4.804, 3.18], [3.608, 4.429, 8.312], [3.002, 6.856, 4.55], [0.503, 6.667, 9.098], [2.634, 3.629, 0.881]]}}, "structure_relaxed_by_dft": {"cubic_cell_side_angstrom": 10.017, "positions_angstrom": {"B": [[1.655, 2.772, 0.052], [6.002, 2.081, 8.011], [3.954, 3.157, 1.352], [9.881, 6.01, 2.479], [5.354, 8.784, 1.308], [1.466, 0.35, 8.976], [7.553, 8.323, 0.887], [8.463, 9.048, 2.267], [0.669, 3.731, 9.083], [3.483, 2.278, 6.178], [8.051, 3.458, 4.287], [5.009, 1.07, 0.143], [6.363, 9.826, 4.328], [5.949, 9.594, 8.273], [7.679, 7.431, 2.415], [8.332, 5.267, 7.536], [3.71, 3.73, 5.488], [5.529, 2.305, 2.877], [7.7, 9.27, 5.327], [3.49, 3.868, 3.776], [2.01, 6.048, 3.815], [5.963, 8.076, 3.37], [7.245, 5.957, 6.259], [3.949, 0.483, 5.882], [3.655, 4.369, 6.989], [0.662, 0.287, 2.612], [1.188, 0.258, 0.965], [8.858, 9.686, 6.8], [9.231, 9.132, 3.803], [2.414, 4.364, 9.372], [0.386, 7.885, 4.285], [7.142, 3.502, 2.643], [5.202, 6.587, 0.23], [7.75, 4.915, 3.38], [6.499, 2.454, 1.355], [0.691, 9.618, 6.347], [0.839, 9.662, 4.156], [7.767, 5.779, 9.116], [8.813, 6.736, 6.681], [6.521, 0.746, 1.805], [9.263, 0.38, 5.314], [7.778, 3.221, 6.136], [2.803, 8.141, 5.085], [1.886, 4.542, 1.887], [7.793, 0.896, 6.177], [6.056, 7.441, 1.77], [9.769, 1.059, 3.736], [6.234, 6.775, 8.884], [5.157, 1.828, 6.165], [6.747, 8.228, 7.983], [9.694, 4.382, 0.358], [5.972, 6.948, 7.047], [8.73, 1.913, 4.688], [7.435, 2.057, 3.569], [1.018, 5.393, 9.713], [7.074, 3.462, 0.045], [0.836, 7.929, 9.535], [5.188, 4.407, 8.378], [0.245, 1.637, 7.766], [6.478, 5.431, 7.784], [8.506, 8.214, 7.698], [7.438, 7.784, 6.367], [4.254, 1.199, 7.488], [7.653, 8.607, 3.813], [7.367, 4.801, 5.005], [9.123, 6.721, 8.438], [7.361, 5.218, 1.534], [7.789, 7.604, 9.313]], "C": [[5.848, 5.851, 1.456], [6.721, 2.05, 6.585], [4.015, 9.132, 5.111], [5.083, 2.626, 0.415], [6.321, 1.05, 3.431], [1.47, 0.611, 7.398], [8.075, 4.637, 0.227], [1.342, 8.638, 5.298], [5.213, 0.749, 8.652], [0.556, 5.131, 1.419], [5.162, 8.82, 4.434], [8.851, 3.798, 7.187], [2.837, 1.021, 6.887], [5.78, 3.225, 9.169], [9.896, 3.141, 7.785]], "H": [[4.004, 6.777, 0.314], [5.146, 5.449, 2.191], [9.508, 1.026, 8.51], [3.907, 6.457, 4.568], [9.731, 6.703, 5.922], [4.859, 7.038, 6.644]], "N": [[8.317, 6.075, 2.535], [5.142, 0.088, 1.181], [0.673, 6.657, 3.532], [7.614, 9.766, 1.456], [1.716, 1.3, 0.068], [1.124, 9.201, 9.875], [4.229, 3.034, 2.793], [2.465, 4.78, 3.198], [3.628, 4.506, 8.345], [2.955, 6.811, 4.584], [0.496, 6.708, 9.116], [2.635, 3.665, 0.885]]}}, "run_times": ["melt and quenches on learned NEPs in LAMMPS, and an anneal on PET-MAD-S 1.6, 6 runs (101 to 108 atoms): 6,320 to 7,206 s each on 4 vCPUs (AMD EPYC).", "r²SCAN+rVV10 relaxation in VASP, 6 runs (101 to 108 atoms): 748 to 2,124 s each on 16 vCPUs (AMD EPYC).", "r²SCAN response to a field in VASP, 2 runs (106 to 108 atoms): 1,026 to 1,919 s each on 16 vCPUs (AMD EPYC).", "r²SCAN response to a field in VASP (again, by damped steps, as the Born charges had missed their sum rule), with no result: 3,273 s on 16 vCPUs (Intel Xeon).", "r²SCAN+rVV10 force constants in VASP, 2 runs (106 to 108 atoms): 653 to 701 s each on 16 vCPUs (AMD EPYC).", "r²SCAN+rVV10 elastic constants in VASP, 6 runs (101 to 108 atoms): 513 to 1,508 s each on 16 vCPUs (AMD EPYC, Intel Xeon).", "HSE06 levels in VASP, 4 runs (101 to 108 atoms): 69 to 366 s each on 16 vCPUs (AMD EPYC).", "r²SCAN optical spectrum in VASP, 4 runs (101 to 108 atoms): 204 to 488 s each on 16 vCPUs (AMD EPYC, Intel Xeon).", "r²SCAN response to a field in VASP, with no result, 2 runs: 32 to 71 s each on 16 vCPUs (AMD EPYC, Intel Xeon).", "r²SCAN response to a field in VASP (again, by damped steps, as the Born charges had missed their sum rule) (108 atoms): 4,146 s on 16 vCPUs (AMD EPYC)."]}